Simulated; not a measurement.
{"formula": "Mn3Se2S2", "space_group": "P-1", "property": "band gap", "method": {"name": "HSE06, without phonons or spin–orbit coupling", "program": "dft", "known_error": "In our tests on 44 magnetic insulators of 3d metals, HSE06 missed the measured gap, mostly an edge of absorption, by 0.7 eV on average, and was usually too wide."}, "notes": ["Whether the gap is direct is judged in the zone of the magnetic cell, which is twice as large as the crystal's primitive cell and folds its bands.", "HSE06 can hold up moments and open a false gap in a compound that is really a metal, as many with one d electron or a mixed valence are.", "The remaining notes are on the crystal's structure and ground state.", "Without a U, r²SCAN can turn an insulating sulfide or selenide with moments into a metal, as r²SCAN did GaV₄S₈ in our tests, though most such metals had no gap in HSE06 either.", "r²SCAN can give a metal moments that are too large, or that the real one lacks, and can choose the wrong order.", "r²SCAN's large moments on Mn made several metals' volumes over 5% too large in our tests."], "caution": "The crystal's structure or ground state is in some doubt; see the notes after the results.", "structure": {"cell": {"a": 3.787, "b": 6.251, "c": 6.726, "alpha": 63.13, "beta": 76.13, "gamma": 84.76}, "sites": [["Mn", "1a", 0, 0, 0], ["Mn", "2i", 0.3001, 0.3073, 0.4595], ["Se", "2i", 0.3843, 0.037, 0.2654], ["S", "2i", 0.1189, 0.4407, 0.7459]], "relaxed_in": "r²SCAN", "starting_structure": "a calculated one from the Alexandria database"}, "values": {"band_gap_eV": 0.09, "gap_type": "indirect", "least_direct_gap_eV": 0.45}, "ground_state": {"method": "r²SCAN", "program": "dft", "energy_above_hull_meV_per_atom": 51, "band_gap_eV": 0.0, "magnetic_order": "antiferromagnetic"}, "notes_on_the_results": {"notes": ["The remaining notes are on the crystal's structure and ground state.", "The crystal's relaxation began in space group C2/m with 7 atoms in the primitive cell, and didn't keep that symmetry.", "Against the structure on which the magnetic orders were first compared, the lowest one's relaxation strains the crystal by up to 7.9% and shifts atoms by up to 0.13 Å."]}, "run_times": {"this_property": ["HSE06 single point with band energies, 5 runs (14 atoms, 64 k-points, spin-polarised): from 59 s (bands at 15 k-points) to 68 s (bands at 14 k-points) on 32 vCPUs (AMD EPYC), summing to 5.2 min.", "PBEsol+U single point, 2 runs (14 atoms, 12 k-points, spin-polarised): 7 to 9 s each on 4 vCPUs (AMD EPYC).", "PBEsol+U search for the lowest filling of the orbitals (14 atoms, 12 k-points, spin-polarised, light settings): 4 s on 4 vCPUs (AMD EPYC).", "Together these used 2.8 vCPU-hours."]}}